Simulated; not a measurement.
{"formula": "Pd2PtSe4", "space_group": "Imma", "property": "Bader charges", "method": {"name": "r²SCAN, with Bader's analysis of the density", "program": "our DFT code", "known_error": "In our tests on over 100 crystals, our DFT code's and VASP's mean charges of an element differed by 0.01 e in the median, and by about 0.3 e at most, in perchlorates, where our DFT code's match a calculation with all the electrons."}, "notes": ["Sites are numbered by element in the order of the structure's list, and are given only where an element's atoms differ by 0.05 e or more.", "A Bader charge is not an oxidation state: in a salt it's usually smaller, and in an alloy it also counts how the atoms share the space.", "Our own script averages the atoms' charges, and gives any maximum of the density on a bond between two like atoms of a non-metal or metalloid to those atoms.", "Electrons between the atoms, as in an electride, count as an atom's unless the density has a maximum there.", "The values leave out spin–orbit coupling."], "structure": {"cell": {"a": 7.456, "b": 7.47, "c": 10.551}, "sites": [["Pd", "4c", 0.25, 0.25, 0.25], ["Pd", "4e", 0, 0.25, 0.6265], ["Pt", "4a", 0, 0, 0], ["Se", "8h", 0, 0.0204, 0.2387], ["Se", "8i", 0.2276, 0.25, 0.0099]], "relaxed_in": "r²SCAN", "starting_structure": "a calculated one from the Alexandria database"}, "values": {"mean_charges_e": {"Pd": 0.2, "Pt": 0.17, "Se": -0.14}, "charges_of_unlike_sites_e": {"Pd1": 0.3, "Pd2": 0.1}, "mean_basin_volumes_Å3": {"Pd": 19.3, "Pt": 17.9, "Se": 22.6}}, "ground_state": {"method": "r²SCAN", "program": "our DFT code", "energy_above_hull_meV_per_atom": 56, "magnetic_order": "none"}, "run_times": {"this_property": ["Our DFT code, r²SCAN single point with Bader charges (14 atoms, 300 k-points): 26 s on 16 vCPUs (Intel Xeon)."]}}